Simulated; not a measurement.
{"formula": "Na2SrSn4", "space_group": "C2/c", "property": "orbital make-up of the electronic states", "method": {"name": "r²SCAN, with Löwdin's projections of the states", "program": "our DFT code", "known_error": "In our tests on 61 crystals, our DFT code and VASP agreed within 0.05 eV on a centre and 1 point on a share nine times in ten, but another choice of orbitals often changes a share by 10 to 60% of itself, and typically moves a centre by 0.1 eV, or by 0.3 for an early metal's d and 0.7 for a metal's p."}, "notes": ["Our DFT code projects the states on free atoms' orbitals, made orthogonal by Löwdin's method, and our own script averages over energy, so counts and shares are approximate.", "A shell's centre is the mean energy of the middle 80% of its filled states, over all its element's atoms, and its marks are the means around their 10% and 90% points. Its count includes its share of the bonds, so a formally empty shell has one too.", "Energies are from the Fermi level, and states are counted down to −17 eV. A shell may have gaps between its marks, so its centre is a mean and needn't be a level. Weight in a distant band can pull a mark far out, and the centre too.", "Densities of states are of both spins, and are converged to about 5%, except beside narrow peaks and in dips. Those at the Fermi level are averaged over about 0.1 eV, so beside a steep edge they take in its tail.", "The rest of the states lies in shells that aren't named, such as most elements' outer s, or in no orbital, as between the atoms. Most metals' empty p shells aren't projected on, so their neighbours' counts and shares take in part of that weight.", "The empty d shell of Sr is projected on for the shares, and not for the counts.", "The d shell of Sr is wide enough to take in part of the neighbours' states, so its weight at the Fermi level can be too high.", "These states are calculated without spin–orbit coupling, which would split Sn 5p."], "values": {"filled_shells": {"Sn 5s": {"electrons_per_atom": 1.6, "centre_eV": -7.14, "lower_mark_eV": -9.5, "upper_mark_eV": -3.1}, "Sn 5p": {"electrons_per_atom": 3.0, "centre_eV": -2.37, "lower_mark_eV": -6.4, "upper_mark_eV": -0.8}}, "states_at_the_fermi_level_per_eV_per_atom": 0.081, "mean_states_per_eV_per_atom_in_ranges_from_the_fermi_level": {"−1.5 to 0 eV": 0.41, "−0.3 to 0 eV": 0.081, "0 to 0.3 eV": 0.31, "0 to 1.5 eV": 0.37}, "shares_at_the_fermi_level_percent": {"Sn 5p": 66, "Sr 4d": 18, "Sn 5s": 10, "the rest": 6}, "states_at_the_fermi_level_per_eV_per_atom_of_its_element": {"Sr 4d": 0.1, "Sn 5s": 0.014, "Sn 5p": 0.094}}, "structure": {"cell": {"a": 18.993, "b": 6.765, "c": 6.62, "beta": 94.23}, "sites": [["Na", "8f", 0.2011, 0.0988, 0.1988], ["Sr", "4e", 0, 0.2743, 0.25], ["Sn", "8f", 0.0779, 0.7909, 0.2728], ["Sn", "8f", 0.1534, 0.48, 0.5144]], "relaxed_in": "r²SCAN", "starting_structure": "a measured one from the Crystallography Open Database"}, "ground_state": {"method": "r²SCAN", "program": "our DFT code", "energy_above_hull_meV_per_atom": 16, "magnetic_order": "none"}, "notes_on_the_results": {"notes": ["Within 1.5 eV of the Fermi level the density of states, per eV and atom and averaged over about 0.1 eV, is highest (0.75) at the lower end of that range. Within 1.5 eV of the Fermi level it is lowest (0.062) at −0.05 eV."]}, "run_times": {"this_property": ["Our DFT code, r²SCAN single point with density of states, 2 runs (14 atoms, 6×6×6 k-mesh, 1,210-point k-mesh for the density of states): 79 to 90 s each on 16 vCPUs (AMD EPYC).", "Of these, the runs added for the analysis of the shells (methods run: r²SCAN) used 24 vCPU-minutes.", "Of these, the runs added for the analysis of the Fermi level (methods run: r²SCAN) used 21 vCPU-minutes.", "A calculation may also rest on runs that weren't added for it."]}}